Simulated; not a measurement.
{"formula": "BiNi2SnO6", "space_group": "R3", "property": "a calculation that gave no result", "of": {"calculation": "magnetocrystalline anisotropy", "settings": {"functional": "r2SCAN", "self-consistent": false}}, "method": {"name": "magnetocrystalline anisotropy, for the crystal as relaxed in r²SCAN+U (U = 2.4 eV on Ni)", "program": "dft"}, "notes": ["The remaining notes are on the crystal's structure and ground state.", "In our tests on oxides of divalent Mn or Ni, the gap in r²SCAN with a U was mostly too narrow, by up to 1.8 eV.", "r²SCAN+U can choose the wrong magnetic order, or give one to a crystal that really has none."], "structure": {"cell": {"a": 5.344, "c": 14.21}, "sites": [["Bi", "3a", 0, 0, 0], ["Ni", "3a", 0, 0, 0.2099], ["Ni", "3a", 0, 0, 0.7147], ["Sn", "3a", 0, 0, 0.5077], ["O", "9b", 0.0272, 0.3552, 0.7819], ["O", "9b", 0.0644, 0.703, 0.2778]], "relaxed_in": "r²SCAN+U (U = 2.4 eV on Ni)", "starting_structure": "a calculated one from the Alexandria database"}, "ground_state": {"method": "r²SCAN+U", "program": "dft", "energy_above_hull_meV_per_atom": 66, "magnetic_order": "antiferromagnetic"}, "notes_on_the_results": {"notes": ["The anisotropy is not settled, since the spins' response to spin–orbit coupling comes out unstable. An unstable response may be the method's fault, or the calculated collinear order may be no minimum."]}, "run_times": {"this_calculation": ["r²SCAN single point with force-theorem magnetic anisotropy, stopped by an error, 3 runs (20 atoms, 64 k-points, spin-polarised): 50 to 73 s each on 16 vCPUs (AMD EPYC), summing to 3.0 min."]}}